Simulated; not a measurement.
{"formula": "CdVF6", "space_group": "P-1", "property": "magnetic ordering temperature, exchange couplings and magnons", "method": {"name": "r²SCAN+U (U = 1 eV on V) fit to collinear orders' energies, with a classical Monte Carlo", "program": "The DFT code and UppASD 6.0.2", "known_error": "On oxides and fluorides with a U it was mostly too low, and came within a quarter of the measured ordering temperature for 7 of 9 in our first test but only 1 of 11 in a second, where it gave 0.1 to 2 times the measured one, and it was far too high for a ferromagnetic iodide."}, "notes": ["These values belong to the calculated collinear order, which may well not be the real one, and another order would have others.", "The couplings are from the energies of collinear orders, with the relaxed crystal held. 20 runs were made, in cells of up to 32 atoms. The k-meshes have 24 to 60 points.", "The model leaves out anisotropy, which can hold a collinear order against a small gain.", "The Curie–Weiss temperature is much rougher than an ordering temperature, and can have the wrong sign where couplings compete.", "A coupling's neighbours are the number of such pairs that an atom of its first site has, on average.", "With the same couplings, quantum spins S would have mean-field and Curie–Weiss temperatures (S + 1)/S times as large as these classical ones.", "With a U the couplings and magnons may still be too strong. Classical spins order too low, which can hide that in the temperature.", "The remaining notes are on the crystal's structure and ground state.", "The crystal's structure is within 0.1 Å of space group R-3.", "In our tests on five chlorides and bromides, the gap in r²SCAN with a U was up to 1.5 eV too narrow. We have tested no fluoride, whose gap may be several eV too narrow.", "r²SCAN+U can choose the wrong magnetic order, or give one to a crystal that really has none.", "A U can give moments to a compound with one d electron that really has none, as it does the metal SrVO₃, and VO₂, whose ions really pair.", "With a U, an order of the d orbitals can distort a crystal far more than it really does."], "caution": "The crystal's structure or ground state is in some doubt; see the notes after the results.", "values": {"curie_temperature_K": null, "mean_field_temperature_K": null, "curie_weiss_temperature_K": 1.6, "model_keeps_the_order": false, "magnon_bandwidth_meV": null, "mean_spins_with_what_they_induce_μB": {"V": 1.0}, "chief_couplings": [{"pair": "V–V", "distance_Å": 5.13, "neighbours": 2, "J_meV": 0.12}, {"pair": "V–V", "distance_Å": 5.15, "neighbours": 2, "J_meV": 0.04}, {"pair": "V–V", "distance_Å": 5.18, "neighbours": 2, "J_meV": -0.07}, {"pair": "V–V", "distance_Å": 5.62, "neighbours": 4, "J_meV": 0.05}, {"pair": "V–V", "distance_Å": 5.66, "neighbours": 2, "J_meV": 0.01}, {"pair": "V–V", "distance_Å": 7.6, "neighbours": 2, "J_meV": 0.0}]}, "structure": {"cell": {"a": 5.131, "b": 5.152, "c": 5.615, "alpha": 62.72, "beta": 63.32, "gamma": 60.47}, "sites": [["Cd", "1a", 0, 0, 0], ["V", "1h", 0.5, 0.5, 0.5], ["F", "2i", 0.139, 0.417, 0.7216], ["F", "2i", 0.2793, 0.8667, 0.2703], ["F", "2i", 0.4103, 0.7157, 0.7288]], "relaxed_in": "r²SCAN+U (U = 1 eV on V)", "starting_structure": "a calculated one, made by putting other elements into a structure from the Materials Project or the Crystallography Open Database and relaxing it with the learned potential PET-OMat"}, "ground_state": {"method": "r²SCAN+U", "program": "dft", "energy_above_hull_meV_per_atom": 0, "magnetic_order": "ferromagnetic", "kind_of_order_is_decided_in_this_method": false}, "notes_on_the_results": {"notes": ["They are fitted to E = −Σ J e·e over pairs of unit vectors, so a positive J favours parallel spins. There are 7 couplings, out to 7.6 Å, which take in those of longer bonds. The fit misses the energies by 0.00 meV per spin, where those energies span 0.44 meV per spin.", "All of one atom's couplings add up to: V +0.41 meV.", "Cooled in UppASD, the model ends in a spiral with a period of about 19 Å, 0.01 meV per spin below this order. That gain is 5.5% of the cooled state's energy. In that state the V–V pairs at 5.15 Å that are parallel in this order have a mean cosine of +0.42, and the V–V pairs at 5.18 Å that are parallel in this order have a mean cosine of −0.05.", "In a classical Monte Carlo (UppASD) the cooled state orders at 0.98 K, against 1.7 K in mean field. Since that state isn't the collinear order that was calculated, neither of its temperatures is given as a value.", "The remaining notes are on the crystal's structure and ground state.", "The crystal's relaxation began in space group R-3 with 8 atoms in the primitive cell, and didn't keep that symmetry.", "The magnetic order is undecided, since the lowest states are too close to rank with confidence.", "The gap depends on the order: in r²SCAN+U and on the same k-points, another state, with opposed spins and no net moment, has a gap that is 0.12 eV wider."]}, "run_times": {"this_property": ["r²SCAN+U single point, 20 runs (spin-polarised): from 6 s (16 atoms, 48 k-points) to 28 s (32 atoms, 24 k-points) on 16 vCPUs, summing to 4.5 min.", "UppASD, classical Heisenberg Monte Carlo temperature scan with the model's ground state (1 spin and 7 couplings per cell, supercells of some thousands of spins): 49 s on 16 vCPUs (AMD EPYC).", "Together these used 84 vCPU-minutes."]}}